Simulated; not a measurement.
{"formula": "CuScS2", "space_group": "P3m1", "property": "relaxed structure and formation energy", "method": {"name": "r²SCAN", "program": "dft", "known_error": "On compounds other than oxides and halides in our tests, it missed measured formation enthalpies by 0.06 eV per atom and volumes by 1.6% on average. Its competing phases and elements may have used one too. Put on one zero, their energies agreed within 0.13 meV per atom in nine of ten, but about one magnetic run in fifty ended in another state."}, "notes": ["A learned potential took the relaxation's first steps, and DFT finished it. No distortion of lower symmetry was looked for, except any that an order of spins or orbitals brings, so the crystal may be unstable against one.", "The hull is built from a list of measured and predicted phases of these elements, in the same method. Most of those were relaxed by a learned potential and then loosely by DFT, which in a few left the potential's cell as it was.", "In our tests the cohesive energies of 22 transition metals missed by 0.4 eV per atom on average, and a compound carries its elements' errors in proportion.", "A label such as S1 counts that element's sites, in the structure's order.", "The formation energy is relative to fcc Cu, hcp Sc (ferromagnetic in r²SCAN, unlike the real metal; the moments lower that metal by about 40 meV per Sc atom) and orthorhombic S₈.", "r²SCAN puts Cu's and Ag's filled d levels too high, so such a compound's gap is typically 0.6 to 1.1 eV too narrow, and can close."], "values": {"formation_energy_eV_per_atom": -1.493, "energy_above_hull_meV_per_atom": 0, "cohesive_energy_eV_per_atom": 4.95, "band_gap_eV": 1.09, "gap_is_direct": false, "least_direct_gap_eV": 1.74, "density_g_per_cm3": 3.96, "volume_Å3_per_atom": 18.11, "magnetic_order": "none", "dimensions_of_bonding": 3, "is_polar": true, "nearest_neighbours_Å": {"Cu–S": 2.26, "Sc–S": 2.54}, "neighbours": {"Cu": "4 S (1 at 2.26 and 3 at 2.31 Å) and 3 Sc at 3.22 Å [CuS₄ tetrahedron]", "Sc": "6 S (3 at 2.54 and 3 at 2.66 Å) and 3 Cu at 3.22 Å [ScS₆ octahedron, angles 88 to 95°]", "S1": "1 Cu at 2.26 Å and 3 Sc at 2.54 Å", "S2": "3 Cu at 2.31 Å and 3 Sc at 2.66 Å"}, "shortest_distances_of_other_pairs_Å": {"Cu–Cu": 3.73, "Sc–Sc": 3.73}, "lowest_mixture_of_other_formulas": [{"formula": "Cu3ScS3", "space_group": "R-3", "share_of_atoms": 0.583, "formation_energy_eV_per_atom": -0.939, "structure_is_from": "the Materials Project"}, {"formula": "Sc2S3", "space_group": "Fddd", "share_of_atoms": 0.417, "formation_energy_eV_per_atom": -2.197, "structure_is_from": "the Materials Project"}], "energy_above_that_mixture_meV_per_atom": -30}, "measured": ["Measured at an unlisted temperature: a = 3.733 Å and c = 6.098 Å (Dismukes et al., Journal of Physics and Chemistry of Solids 32, 913, 1971; COD 1527295). The relaxed volume is 1.6% smaller. In the measured cell, the relaxed fractional coordinates put every atom within 0.07 Å of its measured place.", "The measured band gap is 1.8 eV, an indirect gap, at an unstated temperature, by optical absorption, taken here to be of the form with space group P3m1 (quoted by Scanlon and Watson, Applied Physics Letters, 2010).", "The measured least direct gap is 2.3 eV, at an unstated temperature, by optical absorption (quoted by Scanlon and Watson, Applied Physics Letters, 2010).", "A measured gap includes the effects of vibrations and of spin–orbit coupling, which usually narrow it, and an optical one is lower again by the exciton's binding. Where the gap is indirect, a value that isn't said to be direct or indirect may be the lowest direct gap.", "Measured: band gap 2.05 eV (powder, diffuse reflection spectroscopy).", "Measured: volume 18.40 Å³/atom (diffraction)."], "structure": {"cell": {"a": 3.735, "c": 5.997}, "sites": [["Cu", "1a", 0, 0, 0], ["Sc", "1b", "1/3", "2/3", 0.3989], ["S", "1a", 0, 0, 0.6232], ["S", "1c", "2/3", "1/3", 0.1401]], "relaxed_in": "r²SCAN", "before_relaxation": {"source": "a measured one from the Crystallography Open Database", "space_group": "P3m1", "cell": {"a": 3.733, "c": 6.098}, "sites": [["Cu", "1a", 0, 0, 0], ["Sc", "1b", "1/3", "2/3", 0.4126], ["S", "1a", 0, 0, 0.6366], ["S", "1c", "2/3", "1/3", 0.1584]]}}, "notes_on_the_results": {"notes": ["Through its 4 S, Cu shares edges with 3 Sc, and corners with 6 Cu (Cu–S–Cu 108°) and 6 Sc. Through its 6 S, Sc shares edges with 3 Cu and 6 Sc, and corners with 6 Cu.", "Another structure of this formula, one built by analogy with a form of CuScSe₂, in space group C2/m, is level with the crystal, and has nearly the same volume.", "The relaxed crystal is itself among the listed phases, one from the Materials Project, and the Materials Project or the COD lists a sample in its space group.", "No moments survive from a start with parallel spins.", "The band gap is indirect, from Γ to L. The least direct gap lies at Γ."]}, "run_times": {"relaxation_and_ground_state": ["r²SCAN single point, 2 runs (4 atoms): 4 s (144 k-points, spin-polarised) and 6 s (700 k-points) on 4 vCPUs.", "r²SCAN relaxation (4 atoms, 144 k-points, 4 steps): 5 s on 4 vCPUs (AMD EPYC 9R45).", "r²SCAN single point with band energies, 2 runs (4 atoms, 144 k-points): 6 s (bands at 126 k-points) and 8 s (bands at 26 k-points) on 4 vCPUs.", "Together these used 1.9 vCPU-minutes."]}}